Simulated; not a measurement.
{"formula": "Yb(NO3)3", "space_group": "P2_1/c", "property": "orbital make-up of the electronic states", "method": {"name": "r²SCAN+rVV10, with Löwdin's projections of the states", "program": "our DFT code", "known_error": "In our tests on 61 crystals, our DFT code and VASP agreed within 0.05 eV on a centre and 1 point on a share nine times in ten, but another choice of orbitals often changes a share by 10 to 60% of itself, and typically moves a centre by 0.1 eV, or by 0.3 for an early metal's d and 0.7 for a metal's p."}, "notes": ["Our DFT code projects the states on free atoms' orbitals, made orthogonal by Löwdin's method, and our own script averages over energy, so counts and shares are approximate.", "A shell's centre is the mean energy of the middle 80% of its filled states, over all its element's atoms, and its marks are the means around their 10% and 90% points. Its count includes its share of the bonds, so a formally empty shell has one too.", "What a shell has below the lowest energy that is counted, as in the 2s bands of N, O and F, is left out, so its count can be short.", "Energies are from the valence-band top, and states are counted down to −12 eV. A shell may have gaps between its marks, so its centre is a mean and needn't be a level. Weight in a distant band can pull a mark far out, and the centre too.", "The shares of the highest filled and the lowest empty state are means over any states that are degenerate with them. Those within 0.3 eV can differ, since a flatter band nearby can outweigh that state.", "The rest of the states lies in shells that aren't named, such as most elements' outer s, or in no orbital, as between the atoms. Most metals' empty p shells aren't projected on, so their neighbours' counts and shares take in part of that weight.", "The d shell of Yb is wide enough to take in part of the neighbours' states, so its weight in the filled states can be too high.", "These states are calculated without spin–orbit coupling, which would split Yb 4f.", "The remaining notes are on the crystal's structure and ground state.", "r²SCAN binds trivalent Yb too weakly, by about 0.6 eV for each Yb atom beyond its usual error, and divalent YbCl₂ by 0.4, in our tests against measurement. It also puts Yb's filled 4f levels too high, which narrows the gap of a compound of divalent Yb or closes it.", "Beside the open 4f shell of trivalent Ce, Eu or Yb, the gap in r²SCAN+rVV10 usually opens at the 4f levels, and was 4 to 8 times too narrow in our tests on five oxides.", "r²SCAN+rVV10 can choose the wrong magnetic order, or give one to a crystal that really has none."], "caution": "The crystal's structure or ground state is in some doubt; see the notes after the results.", "structure": {"cell": {"a": 10.839, "b": 6.037, "c": 9.484, "beta": 93.08}, "sites": [["Yb", "4e", 0.2375, 0.1818, 0.211], ["N", "4e", 0.0089, 0.1137, 0.671], ["N", "4e", 0.2882, 0.731, 0.1955], ["N", "4e", 0.3826, 0.2143, 0.9692], ["O", "4e", 0.048, 0.2467, 0.5821], ["O", "4e", 0.0815, 0.0672, 0.7755], ["O", "4e", 0.0956, 0.5338, 0.8436], ["O", "4e", 0.2194, 0.6765, 0.6021], ["O", "4e", 0.2636, 0.2332, 0.9565], ["O", "4e", 0.3151, 0.5316, 0.187], ["O", "4e", 0.3311, 0.6543, 0.7962], ["O", "4e", 0.4269, 0.1526, 0.0857], ["O", "4e", 0.4419, 0.2408, 0.3669]], "relaxed_in": "r²SCAN+rVV10", "starting_structure": "a calculated one from the Materials Project"}, "values": {"filled_shells": {"Yb 5d": {"electrons_per_atom": 1.2, "centre_eV": -5.22, "lower_mark_eV": -9.8, "upper_mark_eV": -1.0}, "Yb 4f": {"electrons_per_atom": 13.1, "centre_eV": -1.44, "lower_mark_eV": -2.4, "upper_mark_eV": -0.4}, "N 2p": {"electrons_per_atom": 1.8, "centre_eV": -7.76, "lower_mark_eV": -8.3, "upper_mark_eV": -7.2}, "O 2p": {"electrons_per_atom": 4.4, "centre_eV": -3.23, "lower_mark_eV": -8.3, "upper_mark_eV": -0.7}}, "shares_within_0.3_eV_of_the_valence_band_top_percent": {"O 2p": 67, "Yb 4f": 31, "Yb 5d": 1, "the rest": 1}, "shares_within_0.3_eV_of_the_conduction_band_bottom_percent": {"Yb 4f": 88, "O 2p": 12, "the rest": 1}, "shares_of_the_highest_filled_state_percent": {"O 2p": 66, "Yb 4f": 32, "Yb 5d": 1, "the rest": 1}, "shares_of_the_lowest_empty_state_percent": {"Yb 4f": 89, "O 2p": 10, "the rest": 1}}, "ground_state": {"method": "r²SCAN+rVV10", "program": "our DFT code", "energy_above_hull_meV_per_atom": 0, "magnetic_order": "antiferromagnetic", "kind_of_order_is_decided_in_this_method": false}, "notes_on_the_results": {"notes": ["The remaining notes are on the crystal's structure and ground state.", "The magnetic order is undecided, since the lowest states are too close to rank with confidence.", "The gap depends on the order: in r²SCAN+rVV10 and on the same k-points, another state, with a net moment of 0.5 μB per formula unit, has a gap that is 0.05 eV narrower."]}, "run_times": {"this_property": ["Our DFT code, r²SCAN+rVV10 single point with density of states (52 atoms, 45 k-points, 270-point k-mesh for the density of states, spin-polarised): 12 min on 16 vCPUs (AMD EPYC)."]}}